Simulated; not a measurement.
{"formula": "MnV3(PO4)4", "space_group": "Pm", "property": "surface energy and work function", "of": {"face": "(0 0 1)", "terminations": ["O, with P at 1.48 Å and O at 1.75 Å beneath it as cut", "O, with P at 1.48 Å and O at 1.68 Å beneath it as cut"]}, "method": {"name": "r²SCAN on a slab", "program": "dft", "known_error": "In our r²SCAN tests on four faces of Fe and Ni, work functions were 0.25 to 1.0 eV too low, and Fe's mean surface energy matched measurement; other magnets' are untested."}, "notes": ["The slab was started in the crystal's magnetic order, and no other was tried at the face.", "The surface stress is rough: in our test on one face of a metal, it went from 0.8 to 1.9 N/m with the mesh and the thickness.", "The moments are sizes, for each element's outermost atoms, however deep those lie. Each is within a sphere whose radius is about 0.4 of its atom's shortest bond, so a change in that bond at the face changes the value by that alone.", "The cut isn't flat, but goes round some atoms.", "The cut breaks 7.2 V–O (1.93 to 1.98 Å) bonds per nm², for the two new faces together.", "The slab's two sides differ, so its energy and stress are their means, and any pair of numbers is in the order of the terminations.", "In r²SCAN+U (U = 1.7 eV on Mn and 1 eV on V) the crystal has a gap of 0.14 eV. Here it's relaxed and cut without the U, which our slabs keep only for closed shells, or for magnets with a clear gap. The slab's d or f electrons may still have settled in other orbitals than the crystal's, which isn't checked directly.", "The slab's atoms weren't shaken in DFT, so any distortion that orders the orbitals at the face may have been missed. In our tests with a U on six faces whose ions have a choice of orbitals, shaking lowered two surface energies, by 12 and 23%.", "The slab is bare and stoichiometric. A learned potential (PET-OMat) chose its cut and starting positions, from which r²SCAN relaxed it, with its middle held. A reconstruction may have been missed, and no other thickness was tried.", "The remaining notes are on the crystal's structure and ground state.", "Without a U, r²SCAN can turn an insulating oxide or halide with moments into a metal.", "r²SCAN can give a metal moments that are too large, or that the real one lacks, and can choose the wrong order."], "caution": "The crystal's structure or ground state is in some doubt; see the notes after the results.", "structure": {"cell": {"a": 4.821, "b": 5.794, "c": 9.888, "beta": 90.9}, "sites": [["Mn", "1a", 0.0249, 0, -0.0012], ["V", "1a", 0.4399, 0, 0.5079], ["V", "1b", 0.5213, 0.5, 0.0548], ["V", "1b", 0.9412, 0.5, 0.5446], ["P", "1a", 0.5484, 0, 0.1844], ["P", "1a", 0.8752, 0, 0.6808], ["P", "1b", 0.0803, 0.5, 0.8729], ["P", "1b", 0.3662, 0.5, 0.3705], ["O", "1a", 0.1826, 0, 0.6529], ["O", "1a", 0.2374, 0, 0.1648], ["O", "1a", 0.619, 0, 0.3344], ["O", "1a", 0.816, 0, 0.8295], ["O", "1b", 0.1203, 0.5, 0.7209], ["O", "1b", 0.2984, 0.5, 0.2211], ["O", "1b", 0.6758, 0.5, 0.3982], ["O", "1b", 0.774, 0.5, 0.9022], ["O", "2c", 0.24, 0.2983, 0.945], ["O", "2c", 0.2208, 0.2948, 0.446], ["O", "2c", 0.689, 0.2095, 0.1111], ["O", "2c", 0.7248, 0.2053, 0.6054]], "relaxed_in": "r²SCAN", "starting_structure": "a calculated one from the Materials Project", "slab": {"atoms": 48, "thickness_A": 19.8, "surface_cell": {"a": 4.82, "b": 5.79, "gamma": 90.0}}}, "values": {"mean_surface_energy_J_per_m2": 1.14, "work_function_eV": [7.92, 8.35], "mean_tensile_surface_stress_averaged_over_directions_N_per_m": 1.3, "outer_atoms_move_out_from_slab_middle_A": [{"O": 0.06}, {"O": 0.05}], "moment_within_spheres_of_topmost_atoms_μB": [{"V": 1.52, "Mn": 3.67}, {"V": 1.35, "Mn": 3.58}], "their_moment_within_spheres_in_the_crystal_μB": [{"V": 1.46, "Mn": 3.68}, {"V": 1.33, "Mn": 3.68}]}, "ground_state": {"method": "r²SCAN", "program": "dft", "energy_above_hull_meV_per_atom": 36, "magnetic_order": "ferromagnetic", "kind_of_order_is_decided_in_this_method": false}, "notes_on_the_results": {"notes": ["The remaining notes are on the crystal's structure and ground state.", "The magnetic order is undecided, since the lowest states are too close to rank with confidence.", "The ground state's Fermi level lies about 0.2 eV below a gap of about 0.3 eV, with 1 hole between them for every 24 atoms."]}, "run_times": {"this_property": ["The learned potential PET-OMat, first guess at the structure, which DFT may not use (24 atoms): 16 s on 4 vCPUs (AMD EPYC).", "The learned potential PET-OMat, screening and relaxations of candidate slabs, 3 runs (at most 96 atoms): from 2.6 min (1 face) to 10 min (13 faces) on 16 vCPUs (AMD EPYC), summing to 17 min.", "r²SCAN relaxation in a fixed cell, 3 runs (spin-polarised, cell with vacuum): from 4.2 min (48 atoms, 56 k-points, 7 steps) to 11 min (72 atoms, 32 k-points, 6 steps) on 16 vCPUs (Intel Xeon), summing to 23 min.", "r²SCAN single point, 6 runs (spin-polarised): from 2.6 min (24 atoms, 780 k-points) to 15 min (72 atoms, 60 k-points, cell with vacuum) on 16 vCPUs, summing to 38 min.", "Together these used 21 vCPU-hours.", "These runs were for 3 cuts of its faces together."]}}